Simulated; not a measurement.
{"property": "formation energy and charge levels of a defect in a 2D semiconductor or insulator", "host": "monolayer phosphorene (black phosphorus)", "formula": "P", "defect": "the atoms of N₂ on a site of P", "symbol": "N₂_P", "series": ["Groups on a site of P, in monolayer phosphorene, with what is put in changing", "Monolayers with N₂ on the site of an atom, with the host changing"], "method": "Plane-wave PAW DFT in our DFT code, on a free-standing monolayer that repeats only in its plane, with no symmetry and no vibrations. r²SCAN+rVV10 made 126 rough relaxations in a cell of 48 sites at one k-point, from different sites, remade bonds, random moves and net spins, and from the lowest neutral shapes among 120 relaxations in a learned potential. The search had no starts from the learned potential PET-MAD. In 3,051 other cases its starts gave a neutral form over 0.1 eV (4% of a typical gap) below the other first starts' in 1.0%, and such a form of another defect in 2.4%. That test covered only neutral states. r²SCAN+rVV10 relaxed the lowest few at each charge in the main cell of 144 sites at Γ, and HSE06, which has no dispersion here, relaxed the lowest few of those, and each charge's shape at the next. r²SCAN+rVV10 also tried HSE06's lowest. rev-vdW-DF2 relaxed only r²SCAN+rVV10's lowest, or failing that HSE06's. Each of these three functionals has its own lattice, which is held. Forces were brought under 0.025 eV/Å. The charges from −2 to +2 were tried. The screened hybrid is a single point on HSE06's structure. It is r²SCAN with a share of exact exchange that follows the sheet's calculated screening, from 7% at short range to 100% at long range. Spin–orbit coupling is only in the values that name it, which are single points with any moment along the normal. Each listed charge's lowest state in the main cell was tested by our DFT code's search for lower electronic states. A charged cell is corrected to a lone defect by our own form of the dielectric-slab correction (after Komsa and others, Phys. Rev. X 4, 031044), with r²SCAN+rVV10's static polarisabilities and the far atoms' potentials.", "lab_check_and_known_error": "This kind missed its lab check for levels, sites and ionisation energies, and passed it for the type of doping. The levels were measured by tunnelling in Mo and W dichalcogenides on substrates, while these sheets are free, and are themselves uncertain by 0.1 to 0.35 eV. With spin–orbit shifts added, HSE06's one-electron levels missed 21 measured depths by 0.30 eV on average (14% of the gap, against a mark of 10%), mostly by being shallower, and ordered 87% of clearly different pairs rightly. Its charge transition levels missed 12 by 0.29 eV (15%), the screened hybrid's by 0.27 (14%), and both ordered only 55% rightly. HSE06 had the measured type of doping in 24 of 26 cases, and the site, shape or spin in 10 of 14, some of them measured on thicker crystals, and two hosts' ionisation energies missed by 3% on average. Before doubtful measurements were set aside those were 25 of 29, 10 of 15 and, for three hosts, 6%. No formation energy was checked against a measurement. In r²SCAN+rVV10, and mostly in Mo and W dichalcogenides, a cell about twice as large moved formation energies and levels by 0.02 eV on average (under 1% of the mean energy or gap), though a shallow carrier's can move by 0.2. In that functional VASP repeated 49 formation energies to 0.02 eV on average (0.7% of their mean size), and 99 levels to under 0.01 eV (0.3% of the gap). In 59 cases from across this kind, a search with three times the starts found an HSE06 state that was over 0.1 eV lower (4% of a typical gap) at 10 of 195 charges, by up to 0.85 eV, though at none in a Mo or W dichalcogenide.", "definitions": "A defect counts as named while its guests stay near their sites and no other atom leaves its own by most of a bond. Other defects of the same atoms, such as swaps, weren't searched in full. Charge transition levels are thermodynamic, between the lowest shapes and spins found at each charge, and include the weakly screened energy of charging a sheet in vacuum. Of the band gaps, only the screened hybrid's and G₀W₀'s have that energy too, so a level just beyond another method's edge (a negative depth) can be inside a free sheet's gap. The screened hybrid's depths can be a few tenths of an eV too large, as its gap is mostly wider than G₀W₀'s and lacks spin–orbit coupling. A substrate or a dielectric would narrow the gap, and make donors and acceptors shallower. A carrier spreads over the cell if its mean weight on the outer half of the atoms is over 60% of that on all. A charge that is only such a carrier isn't counted, and a method that doesn't hold a charge has no value for its levels. A defect that is positive at mid-gap acts as a donor, and one that is negative as an acceptor, while a neutral one may still be a deep trap. There two charges are given where a level lies within 0.1 eV, and a neutral defect's spread carrier counts as given up. The screening length is 2π times the in-plane polarisability. One-electron levels are Kohn–Sham eigenvalues above that method's valence band, aligned by the far atoms with no charge correction. They're among the ten bands on either side of the last filled one, less those that spread over the cell. Without spin or spin–orbit coupling each holds two electrons. HSE06's solid reservoirs have r²SCAN+rVV10's cells, which are scaled to its own minimum unless they hold layers, chains or molecules. In a limit that is rich in one of the host's elements, the monolayer sets the other's, and no further compound is considered. A method in which the monolayer is unstable against its elements has no such limits. Heights count from the bent sheet, and nearest atoms are in Å from the defect's middle, with z along the normal. Moments are Hirshfeld's. A small v is a vacancy.", "notes": ["In HSE06 and r²SCAN+rVV10 neutral N₂_P is metastable, since the same atoms are lower as another defect, which is described at the end. No barrier between them was calculated, and no other neutral value is of that form.", "N₂_P(+1) bends or strains the whole cell, so its energy depends on the cell's size.", "N₂_P(0) is counted, in r²SCAN+rVV10 and the runs that start from it, with another shape. There: One N lies 2.44 Å inwards and 1.39 Å sideways from a site of P, with 2 P at 1.56 and 1.65 Å. From it, that site's other neighbours are 2 P at 3.23 and 4.27 Å. One N lies 0.55 Å inwards and 0.48 Å sideways from a site of P, with 3 P at 1.77 Å. Around a taken site of P, P–P has closed from 3.51 to 2.99 Å. Of the host's atoms, these have drawn apart: P–P from 2.21 to 3.01 Å. The sheet bends by 0.4 Å across the cell.", "N₂_P(-1) bends or strains the whole cell, so its energy depends on the cell's size.", "At the charge +2, r²SCAN+rVV10 didn't hold a further hole at the defect.", "In r²SCAN+rVV10 the level to the charge -2 lies well inside the conduction band, and isn't listed.", "In HSE06 the charge +1 is stable over less than 0.15 eV, which is within the method's error."], "host_values": {"lattice_constants_Å": {"HSE06": [3.284, 4.583], "r²SCAN+rVV10": [3.288, 4.587], "rev-vdW-DF2": [3.309, 4.541]}, "bonds_in_HSE06_Å": {"P–P": [2.2, 2.23]}, "band_gap_eV": {"HSE06": 1.6, "screened hybrid": 2.15, "r²SCAN+rVV10": 1.03, "rev-vdW-DF2": 0.78, "r²SCAN+rVV10 with spin–orbit coupling": 1.03, "G₀W₀ from r²SCAN, on HSE06's structure": 2.18}, "valence_band_from_the_vacuum_eV": {"HSE06": -5.46, "screened hybrid": -5.76, "r²SCAN+rVV10": -5.2, "rev-vdW-DF2": -5.16, "r²SCAN+rVV10 with spin–orbit coupling": -5.2}, "static_screening_length_in_r²SCAN+rVV10_Å": 32.4}, "formation_energy_when_neutral_eV": {"caution": "Some of these results are doubtful; see the notes after them.", "from N₂ gas and black P": {"HSE06": 2.51, "r²SCAN+rVV10": 2.08, "rev-vdW-DF2": 1.9}, "with P from the monolayer itself": {"HSE06": 2.52, "r²SCAN+rVV10": 2.17, "rev-vdW-DF2": 2.0}, "notes_on_the_results": {"caution": ["The defect overlaps its images, so this value depends on the cell's size. In r²SCAN+rVV10 it moves by +0.14 eV from Γ to the zone's boundary. In rev-vdW-DF2 a carrier spreads over the cell, unlike in HSE06. At the charge 0, r²SCAN+rVV10 has another shape or spin than HSE06, and rev-vdW-DF2 starts from that. At the charge 0 the same atoms were 0.7 eV lower as another defect, in HSE06, which isn't counted."]}}, "charge_with_the_Fermi_level_at_mid_gap": {"HSE06": "0 or -1", "screened hybrid": "-1", "r²SCAN+rVV10": "0 or -1", "rev-vdW-DF2": "-1"}, "charges_stable_within_the_gap": {"HSE06": [1, 0, -1], "screened hybrid": [1, 0, -1]}, "charge_transition_levels": [{"transition": "(+1/0)", "caution": "Some of these results are doubtful; see the notes after them.", "from_the_vacuum_eV": {"HSE06": -5.42, "screened hybrid": -5.5, "r²SCAN+rVV10": -5.53, "rev-vdW-DF2": -5.55, "r²SCAN+rVV10 with spin–orbit coupling": -5.53}, "above_the_valence_band_eV": {"HSE06": 0.04, "screened hybrid": 0.26, "r²SCAN+rVV10": -0.33, "rev-vdW-DF2": -0.39, "r²SCAN+rVV10 with spin–orbit coupling": -0.34}, "below_the_conduction_band_eV": {"HSE06": 1.56, "screened hybrid": 1.89, "r²SCAN+rVV10": 1.37, "rev-vdW-DF2": 1.18, "r²SCAN+rVV10 with spin–orbit coupling": 1.37}, "notes_on_the_results": {"caution": ["In rev-vdW-DF2 a carrier spreads over the cell, unlike in HSE06. At the charge 0, r²SCAN+rVV10 has another shape or spin than HSE06, and rev-vdW-DF2 starts from that. At the charge +1 the carrier is lower when spread over the cell in r²SCAN+rVV10, where a higher state that holds it is counted. At the charge 0 the same atoms were 0.7 eV lower as another defect, in HSE06, which isn't counted."]}}, {"transition": "(0/-1)", "caution": "Some of these results are doubtful; see the notes after them.", "from_the_vacuum_eV": {"HSE06": -4.7, "screened hybrid": -4.8, "r²SCAN+rVV10": -4.74, "rev-vdW-DF2": -4.71, "r²SCAN+rVV10 with spin–orbit coupling": -4.74}, "above_the_valence_band_eV": {"HSE06": 0.76, "screened hybrid": 0.96, "r²SCAN+rVV10": 0.46, "rev-vdW-DF2": 0.44, "r²SCAN+rVV10 with spin–orbit coupling": 0.46}, "below_the_conduction_band_eV": {"HSE06": 0.84, "screened hybrid": 1.2, "r²SCAN+rVV10": 0.57, "rev-vdW-DF2": 0.34, "r²SCAN+rVV10 with spin–orbit coupling": 0.57}, "notes_on_the_results": {"caution": ["In rev-vdW-DF2 a carrier spreads over the cell, unlike in HSE06. At the charge 0, r²SCAN+rVV10 has another shape or spin than HSE06, and rev-vdW-DF2 starts from that. At the charge 0 the same atoms were 0.7 eV lower as another defect, in HSE06, which isn't counted."]}}], "agreement_of_the_methods": "HSE06, r²SCAN+rVV10 and rev-vdW-DF2 agree on the sign of the formation energy from the elements, and span 0.61 eV, or 24% of the largest. HSE06, screened hybrid, r²SCAN+rVV10 and rev-vdW-DF2 agree on its charge at mid-gap, though a level lies close to there. From the vacuum, the 4 functionals' (+1/0) levels span 0.13 eV, or 8% of HSE06's gap. From the vacuum, the 4 functionals' (0/-1) levels span 0.10 eV, or 6% of HSE06's gap.", "states": [{"charge": 1, "method": "HSE06", "net_spin_μB": 0, "structure": "One P lies 1.04 Å inwards and 0.91 Å sideways from a site of P, with 2 N at 1.71 Å and 3 P at 2.26, 2.29 and 2.54 Å. One N lies 2.09 Å inwards and 1.27 Å sideways from a site of P, with 3 P at 1.70 and 1.73 (×2) Å. From it, that site's other neighbours are 1 P at 3.98 Å. One N lies 0.75 Å inwards and 0.61 Å sideways from a site of P, with 3 P at 1.71, 1.74 and 1.79 Å. Around a taken site of P, P–P has closed from 3.50 to 3.05 Å. Those two sites are 2.20 Å apart, in one plane of atoms. Of the host's atoms, these have drawn apart: P–P from 2.20 to 3.08 Å. The sheet bends by 0.5 Å across the cell.", "Bader_charges_e": ["P +1.56", "N -2.10", "N -2.01"], "one_electron_levels_in_the_gap_eV": {"HSE06": ["1.00: empty, 91% on P, 9% on N"], "r²SCAN+rVV10 with spin–orbit coupling": ["0.42 (×2): empty"]}, "charge_correction_eV": 0.61, "nearest_atoms": ["P -0.42 0.15 -0.45", "N -0.12 -1.19 -1.46", "N 1.26 0.04 -0.13", "P 1.58 -0.92 -1.61", "P -0.92 -2.71 -1.61", "P 2.48 1.14 0.46", "P -0.62 1.97 -1.77", "P -2.33 -0.63 0.52", "P -2.74 -1.51 -1.53", "P 2.71 2.07 -1.56", "P 4.14 -0.34 0.68", "P -0.77 -3.45 0.56", "P -3.87 0.99 0.61", "P 2.65 -2.78 -1.29", "P 2.50 -3.49 0.81"], "next_states_found": [{"higher_by_eV": {"HSE06": 0.48}, "net_spin_μB": 0, "structure": "One N lies 0.54 Å beyond the sheet's outer plane of atoms, bridging two atoms, with 2 P at 1.59 and 1.61 Å. One N lies 0.62 Å inwards and 0.40 Å sideways from a site of P, with 3 P at 1.74, 1.76 and 1.81 Å. Around a taken site of P, P–P has closed from 3.28 to 2.81 Å and P–P has closed from 3.50 to 2.99 Å. Of the host's atoms, these have drawn apart: P–P from 2.20 to 3.03 Å. The sheet bends by 0.4 Å across the cell."}]}, {"charge": 0, "method": "HSE06", "net_spin_μB": 1, "structure": "One P lies 0.65 Å inwards and 0.91 Å sideways from a site of P, with 2 N at 1.74 and 1.80 Å and 2 P at 2.30 and 2.39 Å. One N lies 1.75 Å inwards and 1.25 Å sideways from a site of P, with 3 P at 1.71 (×2) and 1.74 Å. From it, that site's other neighbours are 1 P at 3.92 Å. One N lies 0.73 Å inwards and 0.76 Å sideways from a site of P, with 3 P at 1.70, 1.73 and 1.80 Å. Around a taken site of P, P–P has closed from 3.50 to 3.05 Å. Those two sites are 2.21 Å apart, in one plane of atoms. Of the host's atoms, these have drawn apart: P–P from 2.20 to 3.00 Å. The sheet bends by 0.3 Å across the cell.", "largest_moments_μB": ["P 0.34", "P 0.15", "N 0.10", "P 0.08"], "Bader_charges_e": ["P +1.35", "N -2.10", "N -2.02"], "one_electron_levels_in_the_gap_eV": {"HSE06": ["0.08: up, filled, 95% on P, 5% on N", "1.13: down, empty, 90% on P, 10% on N"], "r²SCAN+rVV10 with spin–orbit coupling": ["0.14: empty"]}, "nearest_atoms": ["P -0.59 0.25 0.12", "N -0.35 -1.10 -0.96", "N 1.21 0.16 0.04", "P 2.40 1.24 0.58", "P -1.15 -2.56 -1.30", "P 1.28 -0.79 -1.40", "P -0.84 1.93 -1.43", "P -2.75 -0.62 0.65", "P -3.00 -1.43 -1.39", "P 2.53 2.18 -1.44", "P 4.02 -0.24 0.77", "P -1.07 -3.43 0.81", "P 2.40 -2.66 -1.19", "P -4.18 1.03 0.78", "P 2.26 -3.41 0.90", "P -2.51 4.11 0.88"], "next_states_found": [{"higher_by_eV": {"HSE06": 0.04}, "net_spin_μB": 1, "structure": "One N lies 0.34 Å beyond the sheet's outer plane of atoms, bridging two atoms, with 2 P at 1.54 and 1.66 Å. One N lies 0.57 Å inwards and 0.49 Å sideways from a site of P, with 3 P at 1.74 and 1.77 (×2) Å. Around a taken site of P, P–P has closed from 3.50 to 2.98 Å. Of the host's atoms, these have drawn apart: P–P from 2.20 to 3.01 Å. The sheet bends by 0.5 Å across the cell."}, {"higher_by_eV": {"HSE06": 0.29}, "net_spin_μB": 1, "structure": "One P lies 1.13 Å outwards and 0.69 Å sideways from a site of P, with 1 N at 1.54 Å and 1 P at 2.18 Å. From it, that site's other neighbours are 1 P at 3.08 Å. One N lies 0.87 Å outwards and 1.06 Å sideways from a site of P, with 2 P at 1.54 and 1.62 Å. One N lies 0.81 Å sideways from a site of P, with 2 P at 1.63 Å. Those two sites are 2.24 Å apart. The sheet bends by 0.5 Å across the cell."}]}, {"charge": -1, "method": "HSE06", "net_spin_μB": 0, "structure": "One N lies 0.56 Å beyond the sheet's outer plane of atoms, bridging two atoms, with 2 P at 1.57 and 1.63 Å. One N lies 0.61 Å inwards and 0.43 Å sideways from a site of P, with 3 P at 1.75 (×2) and 1.84 Å. Around a taken site of P, P–P has closed from 3.28 to 2.81 Å and P–P has closed from 3.50 to 2.99 Å. Of the host's atoms, these have drawn apart: P–P from 2.20 to 3.01 Å. The sheet bends by 0.5 Å across the cell.", "Bader_charges_e": ["N -2.09", "N -1.99"], "one_electron_levels_in_the_gap_eV": {"HSE06": ["0.14: filled, 87% on P, 13% on N", "0.19: filled, 89% on P, 11% on N"], "r²SCAN+rVV10 with spin–orbit coupling": ["0.10 (×2): filled", "0.15 (×2): filled"]}, "charge_correction_eV": 0.62, "nearest_atoms": ["N -0.52 -0.74 -2.07", "N 0.52 0.74 -0.02", "P 0.84 -0.10 -1.62", "P -1.44 -2.06 -1.82", "P -0.95 1.59 0.36", "P 1.85 1.74 0.51", "P -3.13 -0.69 -1.62", "P 2.14 2.78 -1.46", "P 2.14 -1.91 -1.27", "P -1.16 2.73 -1.57", "P 3.61 0.34 0.70", "P -2.70 0.18 0.40", "P -1.23 -2.65 0.43"], "next_states_found": [{"higher_by_eV": {"HSE06": 0.33}, "net_spin_μB": 0, "structure": "One P lies 0.36 Å inwards and 0.97 Å sideways from a site of P, with 2 N at 1.79 and 1.88 Å and 2 P at 2.34 and 2.43 Å. One N lies 1.55 Å inwards and 1.25 Å sideways from a site of P, with 3 P at 1.68, 1.71 and 1.79 Å. From it, that site's other neighbours are 1 P at 3.89 Å. One N lies 0.74 Å inwards and 0.84 Å sideways from a site of P, with 3 P at 1.66, 1.69 and 1.88 Å. Around a taken site of P, P–P has closed from 3.50 to 3.05 Å. Those two sites are 2.21 Å apart, in one plane of atoms. Of the host's atoms, these have drawn apart: P–P from 2.20 to 2.95 Å. The sheet bends by 0.3 Å across the cell."}]}], "lowest_neutral_shapes_of_the_search": [{"method": "r²SCAN+rVV10, roughly, in the small cell", "above_the_lowest_eV": 0.0, "net_spin_μB": 1, "structure": "One N lies 2.32 Å inwards and 1.39 Å sideways from a site of P, with 2 P at 1.57 and 1.64 Å. From it, that site's other neighbours are 2 P at 3.16 and 4.23 Å. One N lies 0.52 Å inwards and 0.57 Å sideways from a site of P, with 3 P at 1.77 Å. Around a taken site of P, P–P has closed from 3.51 to 2.97 Å. Of the host's atoms, these have drawn apart: P–P from 2.21 to 3.00 Å. The sheet bends by 0.2 Å across the cell."}, {"method": "r²SCAN+rVV10, roughly, in the small cell", "above_the_lowest_eV": 0.26, "net_spin_μB": 1, "structure": "One P lies 1.02 Å outwards and 0.67 Å sideways from a site of P, with 1 N at 1.55 Å and 1 P at 2.16 Å. From it, that site's other neighbours are 1 P at 3.07 Å. One N lies 0.77 Å outwards and 1.01 Å sideways from a site of P, with 2 P at 1.55 and 1.62 Å. One N lies 0.90 Å sideways from a site of P, with 2 P at 1.63 Å. Those two sites are 2.25 Å apart. The sheet bends by 0.2 Å across the cell."}, {"method": "r²SCAN+rVV10, roughly, in the small cell", "above_the_lowest_eV": 0.68, "net_spin_μB": 1, "structure": "One N lies 0.65 Å inwards and 0.32 Å sideways from a site of P, with 1 N at 1.35 Å and 2 P at 1.76 and 1.79 Å. From it, that site's other neighbours are 1 P at 2.67 Å. One N lies 0.86 Å sideways from a site of P, with 1 N at 1.35 Å and 1 P at 1.70 Å. The sheet bends by 0.2 Å across the cell."}, {"method": "r²SCAN+rVV10, roughly, in the small cell", "above_the_lowest_eV": 0.92, "net_spin_μB": 1, "structure": "One N lies 0.62 Å outwards and 0.73 Å sideways from a site of P, with 1 N at 1.23 Å and 1 P at 1.70 Å. From it, that site's other neighbours are 2 P at 2.71 and 3.40 Å. One N lies 0.62 Å outwards and 0.73 Å sideways from a site of P, with 1 N at 1.23 Å and 1 P at 1.70 Å."}], "the_same_neutral_atoms_as_another_defect": {"lower_by_eV": {"HSE06": 0.71, "r²SCAN+rVV10": 0.47}, "method": "HSE06", "net_spin_μB": 1, "structure": "One P lies 0.53 Å inwards and 0.79 Å sideways from a site of P, with 3 P at 2.24, 2.27 and 2.34 Å. One N lies 3.27 Å beyond the sheet's outer plane of atoms, leaning from its nearest atom, with 1 N at 1.09 Å. One N lies 3.70 Å beyond the sheet's outer plane of atoms, leaning from its nearest atom, with 1 N at 1.09 Å. A site of P is empty, and around it P–P is 3.90 Å, against 3.50 Å in the perfect sheet. Those two sites are 2.20 Å apart, in one plane of atoms. No covalent bond's length joins the N₂ to the sheet. The sheet bends by 0.3 Å across the cell."}, "run_times": ["r²SCAN+rVV10 single point in our DFT code (48 atoms): 12 s on 4 vCPUs (AMD EPYC).", "r²SCAN+rVV10 rough relaxations of the search, up to eight in turn, in our DFT code, 21 runs (49 atoms): 62 to 2,288 s each on 4 vCPUs (AMD EPYC, AMD EPYC 9755).", "relaxations with a learned potential, and not DFT (49 atoms): 4 s on one shared H100.", "r²SCAN+rVV10 single point in our DFT code, 5 runs (144 to 145 atoms): 41 to 199 s each on 16 vCPUs (AMD EPYC, AMD EPYC 9755).", "r²SCAN+rVV10 relaxation in our DFT code, 14 runs (145 atoms): 259 to 981 s each on 16 vCPUs (AMD EPYC 9755).", "HSE06 single point in our DFT code (144 atoms): 12 s on one H200.", "HSE06 relaxation in our DFT code, 10 runs (145 atoms): 20 to 50 s each on one H100.", "r²SCAN+rVV10 search for a lower electronic state in our DFT code, 5 runs (145 atoms): 242 to 548 s each on 16 vCPUs (AMD EPYC 9755, Intel Xeon 6975P-C).", "HSE06 search for a lower electronic state in our DFT code, 5 runs (145 atoms): 36 to 44 s each on one H100.", "screened hybrid single point in our DFT code (144 atoms): 36 s on one H200.", "screened hybrid single point with a search for a lower electronic state in our DFT code, 3 runs (145 atoms): 57 to 119 s each on one H100.", "rev-vdW-DF2 single point in our DFT code (144 atoms): 42 s on 16 vCPUs (AMD EPYC).", "rev-vdW-DF2 relaxation with a search for a lower electronic state in our DFT code, 3 runs (145 atoms): 229 to 686 s each on 16 vCPUs (AMD EPYC 9755).", "r²SCAN+rVV10 spin–orbit single point in our DFT code (144 atoms): 17 s on one H200.", "r²SCAN+rVV10 spin–orbit single point with a search for a lower electronic state in our DFT code, 3 runs (145 atoms): 14 to 39 s each on one H100."]}